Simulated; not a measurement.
{"step": "AlH3(N(CH3)3)* → AlH2(N(CH3)3)* + H*", "covered_by": "CH3O*, 12 in the cell, or 8.6 a nm²", "face": "Al₃Ta(110)", "about": "Part of a network of reactions for the thermal atomic layer deposition of Al3Ta on itself. The slab was cut from the crystal at rev-vdW-DF2's lattice (a = 3.846, c = 8.550 Å), and is 8.1 Å thick, with its lowest 57% of atoms held and Al outermost. In rev-vdW-DF2 it had the lowest surface energy of 23 endings of 9 low-index faces that aren't polar, each in its smallest cell, at chemical potentials midway between those of the film's equilibria with its two neighbouring solids. In rev-vdW-DF2's tests of this slab with Cl, CO and an adatom, a finer k-mesh than the energies' moved an energy of adsorption by up to 0.01 eV (0.7%), a wider cell (where the site was the same) by 0.01 eV (0.6%), and more held layers by 0.04 eV (2.3%), where the percentages are of those energies' mean size.", "method": "Plane-wave PAW DFT in our DFT code. rev-vdW-DF2 made the structures and vibrations, from starts that learned potentials proposed, and r²SCAN+rVV10, optB88-vdW and RPBE are single points on those structures. optB88-vdW is close kin to rev-vdW-DF2, so their agreement shows little. RPBE has no dispersion, so it binds large fragments too weakly, to the slab and to each other. A star marks what is adsorbed. Energies are electronic, with no zero-point energy unless they say so. PET-MAD ran with D3 dispersion. The slab is Al66Ta18, with its lowest 48 atoms held, in a cell of 1.40 nm² by 27.5 Å, with a dipole correction. Its k-mesh is 2×2 shifted for structures and 3×3 for energies, which are extrapolated from a Gaussian smearing of 0.2 eV. Each energy had a search for lower electronic states. rev-vdW-DF2's also tested for a magnet, and the other methods have spin only where it found one. In a bond or a structure the slab's atoms are marked (s) and the layer's (l), and z is from the slab's highest atom under the layer alone. Atoms count as bonded within 1.22 times the sum of their covalent radii plus 0.1 Å, and hollows of different stacking aren't told apart. Wavenumbers are with the slab held still, so by the reduced mass the stretch of a bond to one of its atoms is too low, by up to about half where that atom is much the lighter. The layer is held still too, so the stretch of a heavy atom's bond to one of its light atoms can be several times too low. The layer's copies are spectators, and whatever the equation names is added to them. Every structure has that same count, which stay whole on the slab but are arranged anew, and its energy is taken against the layer alone, as its own search arranged it, which needn't be the lowest way. What is added can squeeze the spectators into the rest of a small cell, which can cost more than on a wide face at this coverage. Only a metal atom that is added, bare or in a complex, may bond to spectators, and not if one of its ligands is their like. Any other bond to one counts as another species, and so as another step. Whether such a layer would form, or last at a process's temperature, isn't tested here. Each reactant and product is at its lowest found, in a cell of its own with the whole layer. But AlH3(N(CH3)3)* was sought by landing the free molecule, so a lower form may lie behind a barrier. A path may pass through such a form, and the values still count from the given one.", "the_layer_alone_in_rev-vdW-DF2": {"copies_by_their_bonds": {"O to 2 Al": 12}}, "search": "The learned potential PET-MAD began 18 scans and 40 guesses with the bonds half made, tried tops in 64 further arrangements of the spectators, and refined the lowest. DFT tried 3 of its lowest paths, and a lower one may exist. Moves between sites, of the spectators too, are taken to be faster than the step.", "known_errors": ["Against 15 barriers of small molecules on Ru, Rh, Ir and NiAl, derived from measurements (three are those of functionals that match molecular beams, one of them RPBE), the mean absolute error was 0.41 eV (46% of the mean size) in rev-vdW-DF2, 0.50 (55%) in r²SCAN+rVV10, 0.35 (39%) in optB88-vdW and 0.16 (18%) in RPBE. On average rev-vdW-DF2 put the 7 from the gas 0.56 eV (77%) too low, the 5 splittings on the surface 0.29 eV (31%) too low and the 3 recombinations 0.28 eV (22%) too high. In rev-vdW-DF2, 29 differences between them of over 0.2 eV (0.87 on average) were 58% off, and 86% had the right sign. So rev-vdW-DF2 missed our pass mark (0.2 eV and 25%, with differences under 50% off and 85% right in sign). RPBE met it. Trends between faces are barely tested. No measured case had a halogen, a precursor or a large ligand, or was on Mo or a silicide.", "In all 26 whole reactions that were checked against tabulated enthalpies (of metal halides, carbonyls and RuO₄), all four methods put the way from the gaseous precursor to the film too far uphill, by a mean 1.6 to 1.9 eV a molecule (47% to 57% of the mean size). Their spread doesn't show this error, and how it's shared among the steps is unknown.", "That check is of clean faces. Among spectators only two values were checked, water's binding among O on Ru and CO's barrier to burning among O on Rh (with 0.44 of a layer, against the measured 0.5), and the mean absolute error was 0.18 eV (20% of the mean size) in rev-vdW-DF2, 0.33 (37%) in r²SCAN+rVV10, 0.18 (21%) in optB88-vdW and 0.27 (30%) in RPBE. These are too few for a pass.", "A lower arrangement may exist. A fragment that is no step's reactant has seldom had such a start.", "Of 161 random states and tops on covered faces, a search twice as long from another seed found one lower by over 0.1 eV for 29 (18%), by 1.12 eV at most, and only a higher one for 25. It found one for 1 of the 2 that had none.", "In 14 random cases with no spin in the narrower cells, VASP's r²SCAN+rVV10 gave the saddles' heights over their two ends within 0.008 eV of this program's on average (1.0% of their mean size), and 0.04 eV at worst."], "outcome": "On the lowest proposed path DFT couldn't converge this step's saddle, so the barrier is only an estimate, which may be too high or too low. The top is no stationary point: DFT relaxed it with its reacting coordinates held where PET-MAD's path was highest, and with springs on any other bond within the adsorbate that was about to part. ", "top_above_the_reactants_eV": {"clean": {"rev-vdW-DF2": 0.12, "r²SCAN+rVV10": 0.12, "optB88-vdW": 0.13, "RPBE": 0.14}}, "top_above_the_free_molecule_eV": {"clean": {"rev-vdW-DF2": -1.48, "r²SCAN+rVV10": -1.71, "optB88-vdW": -1.4, "RPBE": -0.62}}, "in_rev-vdW-DF2": {"apart": {"AlH3(N(CH3)3)*": "it lies clear of the slab", "H*": "H to 1 Al and 1 Ta"}, "at_the_top": {"bonds_to_the_slab_Å": {"Al1–Al(s)": [2.81, 3.03], "H15–Ta(s)": [1.81], "H15–Al(s)": [1.9], "H17–Al(s)": [2.0]}, "own_bonds_Å": {"Al1–N6": 2.23, "C2–N6": 1.48, "N6–C7": 1.48, "N6–C11": 1.49, "Al1–H16": 1.56, "Al1–H17": 1.6}, "bader_charge_e": "not given, as its basins were doubtful", "work_function_eV": {"the_layer_alone": 2.62, "with_it": 2.02}, "wavenumbers_cm-1": "64 94 103 116 158 175 203 253 267 292 308 381 401 417 434 462 493 631 696 773 800 826 981 996 1033 1083 1092 1203 1224 1231 1386 1394 1423 1433 1437 1440 1455 1459 1466 1766 1923 2042 2900 2906 2912 2994 2999 3007 3037 3049 3058", "to_the_nearest_spectators_Å": ["Al1–O(l) 1.81", "H16–H(l) 1.84", "H13–O(l) 2.09"]}}, "notes": ["AlH3(N(CH3)3)* is bound differently on the clean face (Al to 4 Al and 1 Ta; H to 1 Al (×3)), so the two faces' values are of unlike states.", "On the clean face, the saddle's mode hardly changes the reacting Al–H distance, so it's mainly another motion, such as a turn, a slide or an approach to the slab.", "Where a top lies below the reactants or the products, the barrier is only the rise to the higher of those.", "In RPBE the reactant lies above the free molecule at this structure, so barriers and rates from that state mean little there."], "doubts": ["The barrier to getting through the layer from the gas has no estimate here, and may be what limits this step.", "Some of these results are doubtful; see the notes after them."], "notes_on_the_results": {"doubts": ["In rev-vdW-DF2 2 of 5 starts of AlH3(N(CH3)3)* didn't stay as they were. The lowest of those became AlH3* + N(CH3)3*, 0.38 eV below the given state, which may be short-lived.", "On PET-MAD 16 of 56 starts of AlH3(N(CH3)3)* broke up, so it may split where it reaches the slab, as most of those starts put it in a ready hole in the layer. Its state is only the lowest that stayed whole.", "The top, with the layer, moves an atom of the slab by about 1.54 Å, so it doesn't simply lie on the face as that was cut."]}, "run_times": ["a search for a fragment's layers with the learned potential PET-MAD (194 atoms): 5,577 s on 16 vCPUs (Intel Xeon).", "anneals by molecular dynamics, and relaxations with a learned potential, and not DFT (144 atoms): 123 s on one shared H100.", "relaxations with a learned potential, and not DFT (144 atoms): 2 s on one shared H100.", "rev-vdW-DF2 relaxation of a slab in our DFT code, 5 runs (144 atoms): 118 to 814 s each on 16 vCPUs (AMD EPYC, Intel Xeon).", "rev-vdW-DF2 single point on a slab in our DFT code, with a search for lower electronic states, 4 runs (144 to 161 atoms): 54 to 805 s each on 16 vCPUs (AMD EPYC, Intel Xeon).", "a search for a fragment's poses with the learned potential PET-MAD (101 atoms): 1,610 s on 16 vCPUs (AMD EPYC).", "a search for a step's saddles with the learned potential PET-MAD, 2 runs (101 to 161 atoms): 925 to 3,691 s each on 16 vCPUs (AMD EPYC, Intel Xeon).", "a search for a fragment's poses among spectators with the learned potential PET-MAD (161 atoms): 2,313 s on 16 vCPUs (Intel Xeon).", "rev-vdW-DF2 search for a saddle and its ends in our DFT code, with the learned potential PET-MAD choosing the steps (161 atoms): 2,273 s on 16 vCPUs (AMD EPYC).", "r²SCAN+rVV10 single point on a slab in our DFT code, with a search for lower electronic states, 2 runs (144 to 161 atoms): 189 to 841 s each on 16 vCPUs (AMD EPYC, Intel Xeon).", "optB88-vdW single point on a slab in our DFT code, with a search for lower electronic states, 2 runs (144 to 161 atoms): 60 to 106 s each on 16 vCPUs (AMD EPYC, Intel Xeon).", "RPBE single point on a slab in our DFT code, with a search for lower electronic states, 2 runs (144 to 161 atoms): 50 to 167 s each on 16 vCPUs (AMD EPYC, Intel Xeon).", "rev-vdW-DF2 force constants of an adsorbate by finite differences in our DFT code, 3 runs (161 atoms): 815 to 2,188 s each on 16 vCPUs (AMD EPYC, Intel Xeon)."]}